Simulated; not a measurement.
{"formula": "FeAuBr5", "space_group": "C2/c", "property": "orbital make-up of the electronic states", "method": {"name": "r²SCAN+U+rVV10 (U = 2.5 eV on Fe), with Löwdin's projections of the states", "program": "our DFT code", "known_error": "In our tests on eleven compounds of Cr to Ni, VASP's U, which acts on other orbitals than our DFT code's, gave the d states 1 to 9 points more of the valence edge, in one made the lowest empty state another band's, and moved the d states' centre up by up to 0.4 eV and the anion's p down by up to 0.6 in the five where those were compared, while another choice of orbitals often changes a share by 10 to 60% of itself."}, "notes": ["Our DFT code projects the states on free atoms' orbitals, made orthogonal by Löwdin's method, and our own script averages over energy, so counts and shares are approximate.", "A shell's centre is the mean energy of the middle 80% of its filled states, over all its element's atoms, and its marks are the means around their 10% and 90% points. Its count includes its share of the bonds, so a formally empty shell has one too.", "Energies are from the Fermi level, and states are counted down to −12 eV, or −17 for Br 4p. A shell may have gaps between its marks, so its centre is a mean and needn't be a level. Weight in a distant band can pull a mark far out, and the centre too.", "The U lowers the filled states of the shell that it acts on and raises the empty ones, so these figures depend on its size.", "Densities of states are of both spins, and are converged to about 5%, except beside narrow peaks and in dips. Those at the Fermi level are averaged over about 0.1 eV, so beside a steep edge they take in its tail.", "The rest of the states lies in shells that aren't named, such as most elements' outer s, or in no orbital, as between the atoms. Most metals' empty p shells aren't projected on, so their neighbours' counts and shares take in part of that weight.", "These states are calculated without spin–orbit coupling, which would split Au 5d and Br 4p.", "The remaining notes are on the crystal's structure and ground state.", "r²SCAN+U+rVV10 can choose the wrong magnetic order, or give one to a crystal that really has none."], "caution": "The crystal's structure or ground state is in some doubt; see the notes after the results.", "structure": {"cell": {"a": 9.431, "b": 10.518, "c": 10.341, "beta": 122.11}, "sites": [["Fe", "4e", 0, 0.4405, 0.25], ["Au", "4a", 0, 0, 0], ["Br", "4e", 0, 0.9565, 0.25], ["Br", "8f", 0.0385, 0.3229, 0.4529], ["Br", "8f", 0.2199, 0.3986, 0.8514]], "relaxed_in": "r²SCAN+U+rVV10 (U = 2.5 eV on Fe)", "starting_structure": "a calculated one from the Alexandria database"}, "values": {"filled_shells": {"Fe 3d": {"electrons_per_atom": 6.0, "centre_eV": -6.39, "lower_mark_eV": -7.2, "upper_mark_eV": -2.3}, "Au 5d": {"electrons_per_atom": 9.4, "centre_eV": -3.72, "lower_mark_eV": -5.5, "upper_mark_eV": -1.8}, "Br 4p": {"electrons_per_atom": 5.4, "centre_eV": -2.6, "lower_mark_eV": -5.1, "upper_mark_eV": -1.1}}, "states_at_the_fermi_level_per_eV_per_atom": 0.075, "mean_states_per_eV_per_atom_in_ranges_from_the_fermi_level": {"−1.5 to 0 eV": 0.75, "−0.3 to 0 eV": 0.092, "0 to 0.3 eV": 0.12, "0 to 1.5 eV": 0.57}, "shares_at_the_fermi_level_percent": {"Br 4p": 57, "Au 5d": 29, "Fe 3d": 9, "the rest": 5}, "states_at_the_fermi_level_per_eV_per_atom_of_its_element": {"Fe 3d": 0.045, "Au 5d": 0.15, "Br 4p": 0.06}}, "ground_state": {"method": "r²SCAN+U+rVV10", "program": "our DFT code", "energy_above_hull_meV_per_atom": 105, "magnetic_order": "antiferromagnetic"}, "notes_on_the_results": {"notes": ["Within 1.5 eV of the Fermi level the density of states, per eV and atom and averaged over about 0.1 eV, is highest (1.94) at +1.20 eV. It stays above half of that from +1.02 to +1.43 eV. Within 1.5 eV of the Fermi level it is lowest (0.068) at −0.05 eV.", "The remaining notes are on the crystal's structure and ground state.", "The crystal's relaxation moved far from the starting structure.", "The electrons with a U may settle in several states, and this is the lowest that a search found in this cell.", "The crystal comes out as a metal with its U, which suits insulators: a U favours moments, and an order of charges or orbitals that would open a gap can be missed."]}, "run_times": {"this_property": ["Our DFT code, r²SCAN+U+rVV10 single point with density of states (28 atoms, 4×4×4 k-mesh, 448-point k-mesh for the density of states, spin-polarised): 5.4 min on 16 vCPUs (Intel Xeon)."]}}